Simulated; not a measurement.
{"formula": "V3GaN", "space_group": "Cmcm", "property": "surface energy and work function", "of": {"face": "(1 3 0)", "termination": "Ga, with 3 V at 0.24 Å beneath it as cut"}, "method": {"name": "r²SCAN on a slab", "program": "dft", "known_error": "In our r²SCAN tests on four faces of Fe and Ni, work functions were 0.25 to 1.0 eV too low, and Fe's mean surface energy matched measurement; other magnets' are untested."}, "notes": ["The slab was started in the crystal's magnetic order, and no other was tried at the face.", "The surface stress is rough: in our test on one face of a metal, it went from 0.8 to 1.9 N/m with the mesh and the thickness.", "The moments are sizes, for each element's outermost atoms, however deep those lie. Each is within a sphere whose radius is about 0.4 of its atom's shortest bond, so a change in that bond at the face changes the value by that alone.", "The cut breaks 34.0 V–V (2.67 to 3.01 Å), 15.1 V–Ga (2.56 to 2.96 Å), 7.5 V–N (2.00 Å) and 3.8 Ga–Ga (2.97 Å) bonds per nm², for the two new faces together.", "The slab is bare and stoichiometric. A learned potential (PET-OMat) chose its cut and starting positions, from which r²SCAN relaxed it. A reconstruction may have been missed, and no other thickness was tried."], "caution": "Some of these results are doubtful; see the notes after them.", "values": {"surface_energy_J_per_m2": 1.77, "work_function_eV": 4.35, "tensile_surface_stress_averaged_over_directions_N_per_m": 1.8, "outer_atoms_move_out_from_slab_middle_A": {"Ga": 0.15}, "moment_within_spheres_of_topmost_atoms_μB": {"V": 0.88}, "their_moment_within_spheres_in_the_crystal_μB": {"V": 0.45}}, "structure": {"cell": {"a": 2.972, "b": 10.167, "c": 7.836}, "sites": [["V", "4c", 0, 0.0326, 0.25], ["V", "8f", 0, 0.3737, 0.0464], ["Ga", "4c", 0, 0.741, 0.25], ["N", "4a", 0, 0, 0]], "relaxed_in": "r²SCAN", "starting_structure": "a calculated one from the Materials Project", "slab": {"atoms": 50, "thickness_A": 11.2, "surface_cell": {"a": 6.76, "b": 7.84, "gamma": 90.0}}}, "ground_state": {"method": "r²SCAN", "program": "dft", "energy_above_hull_meV_per_atom": 4, "magnetic_order": "antiferromagnetic", "kind_of_order_is_decided_in_this_method": false}, "notes_on_the_results": {"notes": ["Those differ slightly, which adds to the error of any difference between the runs, and can by itself fail a check.", "The remaining notes are on the crystal's structure and ground state.", "The magnetic order is undecided, since the lowest states are too close to rank with confidence. DFT often gives a metal weak moments that the real one lacks, so this one's may not be real."]}, "run_times": {"this_property": ["The learned potential PET-OMat, first guess at the structure, which DFT may not use (10 atoms): 13 s on 4 vCPUs (Intel Xeon).", "The learned potential PET-OMat, screening and relaxations of candidate slabs, 3 runs (at most 96 atoms): from 47 s (1 face) to 3.7 min (14 faces) on 16 vCPUs (AMD EPYC), summing to 5.8 min.", "r²SCAN relaxation in a fixed cell, 2 runs (spin-polarised, cell with vacuum): 89 s (30 atoms, 65 k-points, 5 steps) and 3.8 min (50 atoms, 30 k-points, 6 steps) on 16 vCPUs (AMD EPYC).", "r²SCAN single point, 6 runs (spin-polarised): from 99 s (10 atoms, 1,881 k-points) to 2.9 min (20 atoms, 209 k-points, cell with vacuum) on 16 vCPUs, summing to 13 min.", "r²SCAN relaxation in a fixed cell, with its SCF unconverged (20 atoms, 91 k-points, spin-polarised, cell with vacuum): 14 min on 16 vCPUs (Intel Xeon).", "r²SCAN relaxation in a fixed cell (20 atoms, 91 k-points, spin-polarised, cell with vacuum, 4 steps): 14 min on 32 vCPUs (AMD EPYC).", "Together these used 18 vCPU-hours.", "These runs were for 3 cuts of its faces together."]}}